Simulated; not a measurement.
{"formula": "Sc2MgZn8", "space_group": "Immm", "property": "orbital make-up of the electronic states", "method": {"name": "r²SCAN, with Löwdin's projections of the states", "program": "our DFT code", "known_error": "In our tests on 61 crystals, our DFT code and VASP agreed within 0.05 eV on a centre and 1 point on a share nine times in ten, but another choice of orbitals often changes a share by 10 to 60% of itself, and typically moves a centre by 0.1 eV, or by 0.3 for an early metal's d and 0.7 for a metal's p."}, "notes": ["Our DFT code projects the states on free atoms' orbitals, made orthogonal by Löwdin's method, and our own script averages over energy, so counts and shares are approximate.", "A shell's centre is the mean energy of the middle 80% of its filled states, over all its element's atoms, and its marks are the means around their 10% and 90% points. Its count includes its share of the bonds, so a formally empty shell has one too.", "In our tests against measurement (in arXiv:1505.05245 and arXiv:2007.11150), r²SCAN put the d states of Zn and Cd 1.6 to 3.2 eV too high.", "Energies are from the Fermi level, and states are counted down to −17 eV. A shell may have gaps between its marks, so its centre is a mean and needn't be a level. Weight in a distant band can pull a mark far out, and the centre too.", "Densities of states are of both spins, and are converged to about 5%, except beside narrow peaks and in dips. Those at the Fermi level are averaged over about 0.1 eV, so beside a steep edge they take in its tail.", "The d shell of Sc is wide enough to take in part of the neighbours' states, so its weight in the filled states and at the Fermi level can be too high."], "caution": "Some of these results are doubtful; see the notes after them.", "structure": {"cell": {"a": 4.631, "b": 5.581, "c": 14.113}, "sites": [["Sc", "4i", 0, 0, 0.3097], ["Mg", "2b", 0, 0.5, 0.5], ["Zn", "4f", 0.2507, 0.5, 0], ["Zn", "4j", 0.5, 0, 0.1963], ["Zn", "8l", 0, 0.2301, 0.1297]], "relaxed_in": "r²SCAN", "starting_structure": "a calculated one from the Alexandria database"}, "values": {"filled_shells": {"Sc 3d": {"electrons_per_atom": 2.5, "centre_eV": -1.94, "lower_mark_eV": -5.8, "upper_mark_eV": -0.3}, "Zn 3d": {"electrons_per_atom": 10.0, "centre_eV": -7.7, "lower_mark_eV": -8.3, "upper_mark_eV": -7.2}}, "states_at_the_fermi_level_per_eV_per_atom": 0.37, "mean_states_per_eV_per_atom_in_ranges_from_the_fermi_level": {"−1.5 to 0 eV": 0.38, "−0.3 to 0 eV": 0.31, "0 to 0.3 eV": 0.44, "0 to 1.5 eV": 0.45}, "shares_at_the_fermi_level_percent": {"Sc 3d": 48, "Zn 3d": 2, "the rest": 50}, "states_at_the_fermi_level_per_eV_per_atom_of_its_element": {"Sc 3d": 0.98, "Zn 3d": 0.01}}, "ground_state": {"method": "r²SCAN", "program": "our DFT code", "energy_above_hull_meV_per_atom": 102, "magnetic_order": "none"}, "notes_on_the_results": {"notes": ["Within 1.5 eV of the Fermi level the density of states, per eV and atom and averaged over about 0.1 eV, is highest (0.61) at the upper end of that range. Within 1.5 eV of the Fermi level it is lowest (0.30) at −0.20 eV.", "The rest of the states lies in shells that aren't named, such as most elements' outer s, or in no orbital, as between the atoms. At the Fermi level it is so large that the named shells are a poor description. Most metals' empty p shells aren't projected on, so their neighbours' counts and shares take in part of that weight."]}, "run_times": {"this_property": ["Our DFT code, r²SCAN single point with density of states (11 atoms, 8×8×8 k-mesh, 15×15×15 k-mesh for the density of states): 37 s on 16 vCPUs (AMD EPYC)."]}}